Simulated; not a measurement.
{"formula": "LaYNi10", "space_group": "Pmmm", "property": "plasma frequency and Fermi velocity", "method": {"name": "r²SCAN", "program": "The DFT code and BoltzTraP2 26.3.1", "known_error": "In our tests on 28 metals, its plasma frequencies missed the measured ones by 13% in the median and were mostly too high, most of all in the magnets Fe and FeSn, at 1.7 and 2.6 times the measured."}, "notes": ["BoltzTraP2 interpolated the bands from 567 irreducible k-points. The sums over the Fermi surface are at 300 K, without spin–orbit coupling. The plasma frequency is Drude's, unscreened. All electrons are taken to have one mean free path λ, which isn't calculated. Correlations that make electrons heavier are left out.", "These are the figures of the magnetic order that is given, and can change much with that order.", "The remaining notes are on the crystal's structure and ground state.", "r²SCAN can give a metal moments that are too large, or that the real one lacks, and can choose the wrong order."], "values": {"plasma_frequency_eV": 3.74, "rms_fermi_velocity_1e5_m_per_s": 3.21, "resistivity_times_mean_free_path_1e-16_ohm_m2": 13.1, "lowest_plasma_frequency_eV": 3.55, "highest_plasma_frequency_eV": 4.02, "resistivity_times_mean_free_path_along_best_axis_1e-16_ohm_m2": 10.8, "resistivity_times_mean_free_path_along_worst_axis_1e-16_ohm_m2": 14.7, "spin_polarisation_of_current_percent": 9}, "structure": {"cell": {"a": 3.924, "b": 4.9, "c": 8.498}, "sites": [["La", "1a", 0, 0, 0], ["Y", "1g", 0, 0.5, 0.5], ["Ni", "1d", 0.5, 0, 0.5], ["Ni", "1f", 0.5, 0.5, 0], ["Ni", "2q", 0, 0, 0.3367], ["Ni", "2r", 0, 0.5, 0.1707], ["Ni", "4v", 0.5, 0.2538, 0.2562]], "relaxed_in": "r²SCAN", "starting_structure": "a calculated one from the Materials Project"}, "ground_state": {"method": "r²SCAN", "program": "dft", "energy_above_hull_meV_per_atom": 2, "magnetic_order": "ferromagnetic"}, "notes_on_the_results": {"notes": ["The plasma frequency is 4.02 eV along a, 3.63 along c and 3.55 along b, with a root mean square of 3.74.", "The resistivity times λ is 10.8 × 10⁻¹⁶ Ω m² along a, 14.5 along c and 14.7 along b, with a harmonic mean of 13.1.", "The mean plasma frequency is 2.76 eV for the majority spin and 2.52 eV for the minority spin, which add in squares. In these sums the two spins have 0.16 and 0.55 states per eV and atom, with root-mean-square velocities of 4.99 and 2.46 × 10⁵ m/s. With one relaxation time, the current's spin polarisation is 9%, in favour of the majority spin."]}, "run_times": {"this_property": ["r²SCAN single point with band energies, 6 runs (12 atoms, 504 k-points, spin-polarised): from 27 s (bands at 92 k-points) to 50 s (bands at 320 k-points) on 16 vCPUs (AMD EPYC), summing to 3.7 min.", "BoltzTraP2, band interpolation and Boltzmann transport, 3 runs (12 atoms, 22 bands): from 8 s (92 irreducible k-points) to 9 s (567 irreducible k-points) on 4 vCPUs (AMD EPYC), summing to 25 s.", "Together these used 61 vCPU-minutes."]}}